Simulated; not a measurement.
{"formula": "Mg5Zn", "space_group": "P4/mmm", "property": "plasma frequency and Fermi velocity", "method": {"name": "r²SCAN", "program": "The DFT code and BoltzTraP2 26.3.1", "known_error": "In our tests on 28 metals, its plasma frequencies missed the measured ones by 13% in the median and were mostly too high, most of all in the magnets Fe and FeSn, at 1.7 and 2.6 times the measured."}, "notes": ["BoltzTraP2 interpolated the bands from 2673 irreducible k-points. The sums over the Fermi surface are at 300 K, without spin–orbit coupling. The plasma frequency is Drude's, unscreened. All electrons are taken to have one mean free path λ, which isn't calculated. Correlations that make electrons heavier are left out."], "structure": {"cell": {"a": 3.18, "c": 12.398}, "sites": [["Mg", "1a", 0, 0, 0], ["Mg", "2g", 0, 0, 0.3603], ["Mg", "2h", 0.5, 0.5, 0.1789], ["Zn", "1d", 0.5, 0.5, 0.5]], "relaxed_in": "r²SCAN", "starting_structure": "a calculated one from the Alexandria database"}, "values": {"plasma_frequency_eV": 8.09, "rms_fermi_velocity_1e5_m_per_s": 11.5, "resistivity_times_mean_free_path_1e-16_ohm_m2": 9.01, "lowest_plasma_frequency_eV": 7.99, "highest_plasma_frequency_eV": 8.28, "resistivity_times_mean_free_path_along_best_axis_1e-16_ohm_m2": 8.63, "resistivity_times_mean_free_path_along_worst_axis_1e-16_ohm_m2": 9.21}, "ground_state": {"method": "r²SCAN", "program": "dft", "energy_above_hull_meV_per_atom": 32, "magnetic_order": "none"}, "notes_on_the_results": {"notes": ["The plasma frequency is 7.99 eV in the ab plane and 8.28 along c, with a root mean square of 8.09. On their own k-mesh, these sums have 0.39 states per eV and atom at the Fermi level.", "The resistivity times λ is 9.21 × 10⁻¹⁶ Ω m² in the ab plane and 8.63 along c, with a harmonic mean of 9.01."]}, "run_times": {"this_property": ["r²SCAN single point with band energies, 2 runs (6 atoms, 392 k-points): 10 s (bands at 77 k-points) and 14 s (bands at 180 k-points) on 4 vCPUs (AMD EPYC).", "r²SCAN single point with band energies, 8 runs (6 atoms, 392 k-points): from 7 s (bands at 396 k-points) to 13 s (bands at 1,337 k-points) on 16 vCPUs (AMD EPYC), summing to 79 s.", "BoltzTraP2, band interpolation and Boltzmann transport, 5 runs (6 atoms): from 15 s (6 bands, 77 irreducible k-points) to 69 s (7 bands, 2,673 irreducible k-points) on 4 vCPUs (AMD EPYC), summing to 2.2 min.", "Together these used 32 vCPU-minutes."]}}